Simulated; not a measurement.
{"formula": "Na2AgPtO4", "space_group": "P2/m", "property": "band gap", "method": {"name": "HSE06, without phonons or spin–orbit coupling, but for the values that name the coupling", "program": "dft", "known_error": "We have no test on such magnets, and in our tests on 44 magnetic insulators of 3d metals HSE06 missed the measured gap by 0.7 eV on average."}, "notes": ["Whether the gap is direct is judged in the zone of the magnetic cell, which is 4 times as large as the crystal's primitive cell and folds its bands.", "That is with the moments along c, and is only an estimate, since a magnet's band edges may be other states in the two methods.", "The remaining notes are on the crystal's structure and ground state.", "A non-collinear magnetic order, of which none was calculated, may be lower.", "r²SCAN can choose the wrong magnetic order, or give one to a crystal that really has none."], "caution": "The crystal's structure or ground state is in some doubt; see the notes after the results.", "structure": {"cell": {"a": 5.727, "b": 3.12, "c": 6.128, "beta": 117.35}, "sites": [["Na", "1a", 0, 0, 0], ["Na", "1h", 0.5, 0.5, 0.5], ["Ag", "1c", 0, 0, 0.5], ["Pt", "1e", 0.5, 0.5, 0], ["O", "2m", 0.459, 0, 0.1962], ["O", "2n", 0.1091, 0.5, 0.7748]], "relaxed_in": "r²SCAN", "starting_structure": "a calculated one from the Alexandria database"}, "values": {"band_gap_eV": 1.7, "gap_type": "indirect", "least_direct_gap_eV": 1.86, "band_gap_with_spin_orbit_eV": 1.7, "sizes_of_the_largest_moments_within_atomic_spheres_μB": {"Ag": 0.44, "O": 0.27}}, "ground_state": {"method": "r²SCAN", "program": "dft", "energy_above_hull_meV_per_atom": 30, "band_gap_eV": 0.46, "band_gap_with_spin_orbit_eV": 0.46, "magnetic_order": "antiferromagnetic"}, "notes_on_the_results": {"notes": ["Spin–orbit coupling doesn't change the gap in r²SCAN on this structure, and so is taken not to change HSE06's.", "The remaining notes are on the crystal's structure and ground state.", "In its magnetic order, a distortion shifts atoms by up to 0.05 Å, which is averaged out in the structure that is given."]}, "run_times": {"this_property": ["HSE06 single point with band energies (32 atoms, 24 k-points, bands at 7 k-points, spin-polarised): 2.5 min on 16 vCPUs (Intel Xeon)."]}}